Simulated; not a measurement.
{"formula": "MgGeN2", "space_group": "Pna2_1", "property": "second-order optical susceptibility", "method": {"name": "r²SCAN perturbation theory to third order, for the electrons at low frequency with the ions held", "program": "The DFT code, with our own scripts for the figures over directions", "known_error": "In our tests on 17 crystals with gaps over 1.5 eV in r²SCAN, a main entry was typically 15% from the one measured with infrared light and at worst 3 times it, in NaNO₂, and small entries were far rougher."}, "notes": ["The response has local fields but no excitons, and keeps r²SCAN's own gap, which is about 3.3 eV on its k-mesh, though a mesh can miss the band edges.", "d is half of χ⁽²⁾, in Voigt's notation with x, y and z along a, b and c. Symmetry, and Kleinman's at low frequency, gives the entries that aren't listed, and all change sign in the inverted crystal.", "A powder's d is Kurtz and Perry's root mean square over orientations, which ignores phase matching. The largest d is a size, without its sign.", "The remaining notes are on the crystal's structure and ground state.", "The gap in r²SCAN is typically 20 to 30% too narrow, by our tests."], "structure": {"cell": {"a": 5.498, "b": 6.606, "c": 5.171}, "sites": [["Mg", "4a", 0.0849, 0.1234, 0], ["Ge", "4a", 0.0736, 0.6258, 0.0078], ["N", "4a", 0.0598, 0.6066, 0.3673], ["N", "4a", 0.1006, 0.1439, 0.406]], "relaxed_in": "r²SCAN", "starting_structure": "a calculated one from the Materials Project"}, "values": {"powder_d_pm_per_V": 1.76, "largest_d_with_pump_and_harmonic_polarised_alike_pm_per_V": 2.06, "light_polarised_for_that_d": "at θ = 59° from z and φ = 0° from x", "d_pm_per_V": {"d31": -2.03, "d33": 1.78, "d32": -1.7}, "refractive_indices_for_light_polarised": {"along a": 2.171, "along b": 2.126, "along c": 2.166}, "miller_ratio_pm_per_V": 0.037}, "ground_state": {"method": "r²SCAN", "program": "dft", "energy_above_hull_meV_per_atom": 0, "magnetic_order": "none"}, "notes_on_the_results": {"notes": ["Miller's ratio is the powder's d over the cube of the mean linear susceptibility. The run bounds its own numerical error at 0.05 pm/V in an entry of d.", "The remaining notes are on the crystal's structure and ground state.", "An estimate puts this formula's other structure higher. It rests on a stored DFT result in the DFT code's r²SCAN+rVV10, shifted by a fit to the scale of the DFT code's r²SCAN. Only the shift depends on a structure that a learned potential relaxed."]}, "run_times": {"this_property": ["r²SCAN DFPT Raman tensors and χ⁽²⁾ with their ground state (16 atoms, 3×3×3 k-mesh, 288-point k-mesh for the field's response in a reduced basis): 18 min on 16 vCPUs (AMD EPYC)."]}}